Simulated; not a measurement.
{"formula": "Zn3AsICl2", "space_group": "Pm", "property": "spin–orbit splittings at the band edges", "method": {"name": "r²SCAN with spin–orbit coupling", "program": "dft", "known_error": "In our tests on 11 semiconductors with no atom heavier than tellurium, r²SCAN's split-off energies were typically 5% under the measured ones (in Carrier and Wei, arXiv:cond-mat/0403409), while its gaps are usually too narrow, and its spin splittings have had only one test against measurement (Sakano et al., arXiv:1205.3005)."}, "notes": ["The bands, and so the gap, were made self-consistent with spin–orbit coupling, with no atom moved.", "The remaining notes are on the crystal's structure and ground state.", "The gap in r²SCAN+rVV10 is typically 20 to 30% too narrow, by our tests."], "structure": {"cell": {"a": 6.708, "b": 4.096, "c": 6.792, "beta": 94.98}, "sites": [["Zn", "1a", 0, 0, 0], ["Zn", "1a", 0.2718, 0, 0.5125], ["Zn", "1b", 0.4528, 0.5, 0.9682], ["As", "1a", 0.3075, 0, 0.8609], ["I", "1b", 0.4881, 0.5, 0.3771], ["Cl", "1a", 0.9654, 0, 0.3336], ["Cl", "1b", 0.808, 0.5, 0.9087]], "relaxed_in": "r²SCAN+rVV10", "starting_structure": "a calculated one, made by putting other elements into a structure from the Materials Project or the Crystallography Open Database and relaxing it with the learned potential PET-OMat"}, "values": {"r²SCAN_gap_without_the_coupling_eV": 1.76, "r²SCAN_gap_with_the_coupling_eV": 1.74, "valence_top_at": "Γ", "conduction_bottom_at": "Γ", "valence_spin_splitting_meV": 0, "valence_spin_splitting_coefficient_α_eV_Å": 0.06, "conduction_spin_splitting_meV": 0, "conduction_spin_splitting_coefficient_α_eV_Å": 0.12}, "ground_state": {"method": "r²SCAN+rVV10", "program": "dft", "energy_above_hull_meV_per_atom": 15, "magnetic_order": "none"}, "notes_on_the_results": {"notes": ["Without the coupling, neither edge is a threefold level that lies clear of the other bands, so no split-off energy is given.", "Spins at the valence edge: the band's two branches lie within 1 meV of each other. Near Γ they part by 2αk, with a linear coefficient α of 0.06 eV Å along [0 1 0] and next to nothing across it. The spins keep mostly to one axis, roughly along [2 0 1]. Their component along it makes up 98% of their squared length, with each direction of k weighted by its splitting squared. Rashba's pattern makes up 50% of the spins' squared length, with the same weights.", "Spins at the conduction edge: the band's two branches lie within 1 meV of each other. Near Γ they part by 2αk, with a linear coefficient α of 0.12 eV Å roughly across [3 0 1] and next to nothing along it. The spins circle round the point at right angles to k, in Rashba's pattern. Their component along any one axis makes up at most 50% of their squared length, with each direction of k weighted by its splitting squared. Rashba's pattern makes up 100% of the spins' squared length, with the same weights."]}, "run_times": {"this_property": ["r²SCAN single point, 2 runs (7 atoms): 9 s (54 k-points) and 27 s (192 k-points) on 4 vCPUs (Intel Xeon).", "r²SCAN single point with band energies, 2 runs (7 atoms, 54 k-points): 12 s (bands at 11 k-points) and 29 s (bands at 120 k-points) on 4 vCPUs (Intel Xeon).", "r²SCAN+SOC single point with band energies (7 atoms, 54 k-points, with a search for the band edges over many further k-points): 23 s on 16 vCPUs (AMD EPYC).", "Together these used 11 vCPU-minutes."]}}